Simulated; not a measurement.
{"formula": "Y2ZrO5", "space_group": "Pnma", "property": "Seebeck coefficient against doping and temperature", "of": {"carriers": "holes"}, "method": {"name": "Boltzmann equation at a constant relaxation time, on r²SCAN's bands with spin–orbit coupling", "program": "The DFT code and BoltzTraP2 26.3.1", "known_error": "In our only tests with gaps over 1 eV in r²SCAN, on three oxides and TiCoSb, whose gaps reach 2.2 eV, it fell short of all 14 measured coefficients, typically by a third. Our checks add no k-points between the lines that a note describes, so a value can occasionally be off by several times what they show, above all where many bands cross near an edge, as in a supercell."}, "notes": ["Each mass is that of one parabolic band with as many holes and the same conductivity or Seebeck coefficient.", "The values without an axis are for grains of all orientations side by side.", "While one sign of carrier conducts, the coefficient depends on how the relaxation time changes with energy, and not on its length. The second set of values has scattering in proportion to the density of states, which in doped crystals missed measurements by more, nearly always falling short, and sometimes had the wrong sign.", "Doping only moves the Fermi level in the static crystal's bands, which is crude at 10²¹ per cm³. Phonon drag and polarons are left out, and whether the crystal can be so doped or so heated isn't calculated.", "The remaining notes are on the crystal's structure and ground state.", "The gap in r²SCAN is typically 20 to 30% too narrow, by our tests."], "structure": {"cell": {"a": 9.63, "b": 6.559, "c": 5.972}, "sites": [["Y", "8d", 0.1747, 0.0015, 0.0176], ["Zr", "4c", 0.0055, 0.25, 0.5611], ["O", "4c", 0.004, 0.25, 0.9421], ["O", "4c", 0.1843, 0.25, 0.3331], ["O", "4c", 0.2926, 0.25, 0.8117], ["O", "8d", 0.0949, 0.5283, 0.6538]], "relaxed_in": "r²SCAN", "starting_structure": "a calculated one from the Alexandria database"}, "values": {"net_doping_per_cm3": [1e+18, 1e+19, 1e+20, 1e+21], "seebeck_coefficient_microvolt_per_K": {"300 K": [543, 348, 179, 90], "600 K": [690, 492, 303, 148], "900 K": [762, 564, 368, 187]}, "seebeck_coefficient_with_scattering_by_density_of_states_microvolt_per_K": {"300 K": [459, 264, 93, 17], "600 K": [576, 379, 190, 50], "900 K": [654, 456, 262, 92]}, "seebeck_coefficient_by_axis_microvolt_per_K": {"a": {"300 K": [565, 371, 201, 95], "600 K": [706, 509, 317, 148], "900 K": [767, 568, 372, 184]}, "b": {"300 K": [558, 363, 191, 95], "600 K": [706, 508, 318, 161], "900 K": [778, 580, 384, 201]}, "c": {"300 K": [521, 326, 155, 79], "600 K": [661, 464, 276, 133], "900 K": [742, 544, 350, 175]}}, "conductivity_over_relaxation_time_1e18_per_ohm_m_s": {"300 K": [0.019, 0.19, 1.7, 13], "600 K": [0.014, 0.14, 1.3, 11], "900 K": [0.01, 0.1, 1.0, 8.8]}, "conductivity_over_relaxation_time_by_axis_1e18_per_ohm_m_s": {"a": {"300 K": [0.017, 0.17, 1.6, 15], "600 K": [0.015, 0.15, 1.4, 13], "900 K": [0.011, 0.11, 1.1, 10]}, "b": {"300 K": [0.015, 0.15, 1.4, 12], "600 K": [0.012, 0.12, 1.2, 10], "900 K": [0.0097, 0.097, 0.96, 8.7]}, "c": {"300 K": [0.026, 0.25, 2.1, 12], "600 K": [0.015, 0.15, 1.4, 10], "900 K": [0.01, 0.1, 0.97, 7.9]}}, "fermi_level_below_the_valence_band_top_eV": {"300 K": [-0.1, -0.03, 0.04, 0.16], "600 K": [-0.27, -0.15, -0.03, 0.13], "900 K": [-0.48, -0.3, -0.12, 0.08]}, "conductivity_mass_in_electron_masses": {"300 K": [1.5, 1.5, 1.7, 2.2], "600 K": [2.0, 2.0, 2.1, 2.5], "900 K": [2.7, 2.7, 2.8, 3.2]}, "seebeck_mass_in_electron_masses": {"300 K": [1.5, 1.5, 1.7, 3.2], "600 K": [2.3, 2.3, 2.4, 3.0], "900 K": [2.7, 2.7, 2.7, 2.9]}, "highest_power_factor_over_relaxation_time_1e10_W_per_m_K2_s": {"300 K": 10, "600 K": 24, "900 K": 31}, "doping_at_that_power_factor_per_cm3": {"300 K": 1e+21, "600 K": 1e+21, "900 K": 1e+21}, "seebeck_coefficient_at_that_power_factor_microvolt_per_K": {"300 K": 90, "600 K": 148, "900 K": 187}, "with_a_coefficient_of_at_least_100_microvolt_per_K": {"highest_power_factor_over_relaxation_time_1e10_W_per_m_K2_s": {"300 K": 9.3}, "doping_at_that_power_factor_per_cm3": {"300 K": 7e+20}, "seebeck_coefficient_at_that_power_factor_microvolt_per_K": {"300 K": 101}}, "gap_of_these_bands_eV": 3.69}, "ground_state": {"method": "r²SCAN", "program": "dft", "energy_above_hull_meV_per_atom": 30, "magnetic_order": "none"}, "notes_on_the_results": {"notes": ["The bands have a gap of 3.69 eV, against a gap of 3.70 eV without spin–orbit coupling.", "Within 0.3 eV of their top, the valence bands have maxima at Γ (one valley), at Γ (one valley, 0.15 eV lower) and at the zone-boundary point k = (0, 0.5, 0.5) (one valley, 0.29 eV lower). Here k is in the reciprocal axes of the conventional cell. Valleys with a barrier of under 15 meV between them count as one. Where two bands cross, the interpolation can make the crossing look like a valley.", "The sums count the calculated bands' states within 1.2 eV of the band edges, with BoltzTraP2's limit on the Fermi function's argument (fd._FD_XMAX) set to 60. For the second set, our script finds the mean squared velocity at each energy in bins of 0.005 meV, on up to eight randomly shifted k-meshes.", "BoltzTraP2 interpolated the bands from 468 k-points that symmetry leaves distinct, and misses further points near the edges by about 1 meV. The crystal's lattice planes lie up to 9.6 Å apart, so each k-point near a band edge was put on a line of 16 across the zone, at right angles to those planes. As a check, the sums were repeated with lines of half as many, and with a Fourier series that is smoother from one line to the next, each time with other random shifts. That changes the given tables of Seebeck coefficients and conductivities by 4% or less, with a coefficient's size taken as at least 86 μV/K and at most 500.", "The highest power factor is sought among the dopings of 10¹⁷ to 10²¹ per cm³ that give the coefficient the carriers' own sign, and leave the Fermi level within 0.5 eV of the gap. At 300, 600 and 900 K it is still rising at one of those limits. At 300 K its coefficient is under 100 μV/K in size, so the carriers' own conduction of heat would leave a poor thermoelectric."]}, "run_times": {"this_property": ["r²SCAN+SOC single point with band energies, 3 runs (32 atoms, 24 k-points): from 28 s (bands at 18 k-points) to 79 s (bands at 79 k-points) on 16 vCPUs (AMD EPYC), summing to 2.5 min.", "r²SCAN+SOC single point with band energies, 3 runs (32 atoms, 24 k-points): from 3.2 min (bands at 123 k-points) to 8.9 min (bands at 124 k-points) on 16 vCPUs (Intel Xeon), summing to 17 min.", "BoltzTraP2, band interpolation and Boltzmann transport, 3 runs (32 atoms, 22 bands): from 23 s to 27 s (both of those: 468 irreducible k-points) on 4 vCPUs (AMD EPYC), summing to 74 s.", "BoltzTraP2, band interpolation and search for valleys (32 atoms, 22 bands, 103 irreducible k-points): 3 s on 4 vCPUs (Intel Xeon).", "Together these used 5.3 vCPU-hours."]}}